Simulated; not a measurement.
{"formula": "BaDy2MnO5", "space_group": "Pnma", "property": "electric field gradients and quadrupole couplings", "method": {"name": "r²SCAN+U (U = 1.7 eV on Mn)", "program": "our DFT code", "known_error": "In our tests on 74 crystals, none a known magnet or with a U, 83 quadrupole couplings lay typically 10% from the measured ones, but small ones can be far off, and in four salts with nearly degenerate d orbitals Fe's Mössbauer splittings were mostly 1.6 to 3 times too large."}, "notes": ["The gradients are for atoms at rest. Vzz is the tensor's principal value of largest size. A coupling is the size of eQVzz/h, for the isotope's tabulated quadrupole moment Q (Stone, IAEA, INDC(NDS)-0833, 2021). A site's number counts its element's sites in the structure's order.", "The gradients are those of the magnetic state, whose order, uneven filling of the orbitals or slight distortion can give a site a gradient or an asymmetry that the structure's symmetry forbids. Where it makes a site's atoms differ, the largest is given. An NQR line leaves out the hyperfine field of that order, which would split it.", "Any hyperfine field from the 4f moments of Dy is left out.", "The remaining notes are on the crystal's structure and ground state.", "Dy is calculated as trivalent, with its 4f electrons held in the core, so their moment and levels are left out. Its PAW file is pslibrary's, regenerated with an added f projector that was set by agreement with VASP.", "In our tests on oxides of divalent Mn or Ni, the gap in r²SCAN with a U was mostly too narrow, by up to 1.8 eV.", "r²SCAN+U can choose the wrong magnetic order, or give one to a crystal that really has none."], "caution": "Some of these results are doubtful; see the notes after them.", "structure": {"cell": {"a": 12.4, "b": 5.75, "c": 7.126}, "sites": [["Ba", "4c", 0.1006, 0.25, 0.0819], ["Dy", "4c", 0.2066, 0.25, 0.6243], ["Dy", "4c", 0.4257, 0.25, 0.9012], ["Mn", "4c", 0.3479, 0.25, 0.3087], ["O", "4c", 0.3989, 0.25, 0.5786], ["O", "8d", 0.0649, 0.4991, 0.6639], ["O", "8d", 0.2243, -0.0007, 0.3624]], "relaxed_in": "r²SCAN+U (U = 1.7 eV on Mn)", "starting_structure": "a measured one from the Crystallography Open Database"}, "values": {"sites": {"Ba": {"Vzz_1e21_V_per_m2": 10.7, "asymmetry": 0.2, "isotope": "137Ba", "quadrupole_coupling_size_MHz": 61.2, "highest_NQR_line_MHz": 30.8}, "Dy1": {"Vzz_1e21_V_per_m2": null}, "Dy2": {"Vzz_1e21_V_per_m2": null}, "Mn": {"Vzz_1e21_V_per_m2": 5.42, "asymmetry": 0.09, "Vzz_axis": "at 26° to its shortest bond (to O)", "isotope": "55Mn", "quadrupole_coupling_size_MHz": 43.2, "highest_NQR_line_MHz": 12.9}, "O1": {"Vzz_1e21_V_per_m2": 1.56, "asymmetry": 0.07, "isotope": "17O", "quadrupole_coupling_size_MHz": 0.968, "highest_NQR_line_MHz": 0.29}, "O2": {"Vzz_1e21_V_per_m2": -1.13, "asymmetry": 0.69, "isotope": "17O", "quadrupole_coupling_size_MHz": 0.698, "highest_NQR_line_MHz": 0.194}, "O3": {"Vzz_1e21_V_per_m2": -1.18, "asymmetry": 0.3, "isotope": "17O", "quadrupole_coupling_size_MHz": 0.729, "highest_NQR_line_MHz": 0.215}}}, "ground_state": {"method": "r²SCAN+U", "program": "our DFT code", "energy_above_hull_meV_per_atom": 0, "magnetic_order_without_4f_moments": "antiferromagnetic"}, "notes_on_the_results": {"notes": ["In 10²¹ V/m², Vzz comes out as +7.65 (asymmetry 0.53) at Dy1 and −2.19 (asymmetry 0.30) at Dy2. That isn't given as a value, since the 4f electrons are frozen as a round shell, which leaves out their own gradient.", "Among the atoms of Mn, Vzz lies along 2 different directions.", "By Löwdin's projections, Mn's d orbitals hold 5.28 electrons, and dxy + dx²−y² − (dxz + dyz)/2 − dz² is +0.06, with z along the axis of Vzz. These counts move charge from anions to cations, so they compare only between sites with like neighbours, and to about 0.03 electron. A positive imbalance makes Vzz more positive, but uneven p orbitals, which aren't counted, often outweigh it.", "The remaining notes are on the crystal's structure and ground state.", "In rougher runs, whose k-points may differ, another magnetic order lies level with the one that is given, and has a gap in r²SCAN+U that is about 0.3 eV wider."]}, "run_times": {"this_property": ["Our DFT code, r²SCAN+U single point with electric field gradients (36 atoms, 80 k-points, spin-polarised): 70 s on 16 vCPUs (AMD EPYC).", "Our DFT code, r²SCAN+U single point (36 atoms, 80 k-points, spin-polarised): 1.7 min on 16 vCPUs (AMD EPYC).", "Together these used 46 vCPU-minutes."]}}